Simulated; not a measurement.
{"formula": "Ca2MnAs2", "space_group": "Ibam", "property": "magnetic ground state among collinear orders", "method": {"name": "r²SCAN", "program": "dft", "known_error": "On insulators without a U in our tests, it told rightly whether a magnet has a net moment or is an antiferromagnet in 124 of 135, missed measured ordered moments by 0.4 μB on average, and gave an order to 9 of 22 that really have none. Its competing phases and elements may have used one too. Put on one zero, their energies agreed within 0.13 meV per atom in nine of ten, but about one magnetic run in fifty ended in another state."}, "notes": ["The moments are spins alone, and a site's is that within a sphere whose radius is about 0.4 of its atom's shortest bond."], "caution": "Some of these results are doubtful; see the notes after them.", "values": {"magnetic_order": "antiferromagnetic", "kind_of_order_is_decided_in_this_method": true, "net_moment_μB_per_formula_unit": 0.0, "site_moments_μB": {"Mn": [3.88, -3.88]}, "list_of_orders": [{"order": "the ground state's order (spins opposed in all of the Mn–Mn pairs at 3.03 Å, all at 6.69 Å and half at 6.90 Å)", "energy_meV_per_magnetic_atom": -260}, {"order": "spins opposed in all of the Mn–Mn pairs at 3.03 Å, none at 6.69 Å and all at 6.90 Å", "energy_meV_per_magnetic_atom": -257}, {"order": "spins opposed in all of the Mn–Mn pairs at 3.03 Å, none at 6.69 Å and none at 6.90 Å", "energy_meV_per_magnetic_atom": -256}, {"order": "spins opposed in half of the Mn–Mn pairs at 3.03 Å, all at 6.69 Å and half at 6.90 Å", "energy_meV_per_magnetic_atom": -134}, {"order": "parallel spins", "energy_meV_per_magnetic_atom": 0}]}, "structure": {"cell": {"a": 6.591, "b": 12.15, "c": 6}, "sites": [["Ca", "8j", 0.1796, 0.3583, 0], ["Mn", "4a", 0, 0, 0.25], ["As", "8j", 0.2259, 0.1148, 0]], "relaxed_in": "r²SCAN", "starting_structure": "a calculated one from the Alexandria database"}, "ground_state": {"method": "r²SCAN", "program": "dft", "energy_above_hull_meV_per_atom": 0}, "notes_on_the_results": {"notes": ["By their coarse meshes of k-points, the list's energies can be several meV off.", "Spins are opposed in all of the Mn–Mn pairs at 3.00 Å.", "This is the lowest state found from eight collinear starts. The list's distances and energies, per Mn, are from rougher runs with fewer k-points, on the structure relaxed from parallel spins. With the two compared states relaxed and with the full k-points, this state lies 278 meV per Mn below parallel spins. The list leaves out further states, from −133 up. In the list, the state at 0 is a metal.", "Without a U, the gap in r²SCAN of a compound with moments on an open d shell can be several times too narrow."]}}